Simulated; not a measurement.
{"formula": "YPuBr5", "space_group": "P2_1/m", "property": "magnetic ground state among collinear orders", "method": {"name": "r²SCAN+rVV10", "program": "dft", "known_error": "On compounds of Ce, Yb and the actinides in our tests, it told rightly whether a magnet has a net moment or is an antiferromagnet in 29 of 41, and gave moments to 30 of 43 that have no magnetic order."}, "notes": ["The moments are spins alone, and a site's is that within a sphere whose radius is about 0.4 of its atom's shortest bond.", "The values with spin–orbit coupling rest on a further run, with no atom moved and the spins started along c. All the others leave it out. A small change in an actinide's spin doesn't show that the coupling matters little.", "The polarisation is averaged over about 0.1 eV.", "A partly filled 5f shell has several states in r²SCAN, and a calculation can end in one that is up to 0.1 eV per atom above the lowest, with another gap and another ranking of the magnetic orders. In our tests, r²SCAN's volumes for metals with moments on plutonium ran from 6% too small to 10% too large.", "The moments on plutonium are the spins alone, without the orbital moment, which opposes the spin and is usually as large or larger. The real moments on plutonium, and their order, may be quite different, and in many such metals they vanish. With five 5f electrons plutonium's real moment is about 1 μB at most, and with six it is zero, so a larger spin here doesn't mean a larger real moment.", "The ground state's two gaps alone don't show whether spin–orbit coupling has inverted the bands.", "Without a U, r²SCAN+rVV10 can turn an insulating oxide or halide with moments into a metal.", "r²SCAN+rVV10 can give a metal moments that are too large, or that the real one lacks, and can choose the wrong order."], "caution": "Some of these results are doubtful; see the notes after them.", "structure": {"cell": {"a": 7.777, "b": 4.053, "c": 13.26, "beta": 89.22}, "sites": [["Y", "2e", 0.079, 0.25, 0.1549], ["Pu", "2e", 0.5692, 0.25, 0.6562], ["Br", "2e", 0.1557, 0.25, 0.7838], ["Br", "2e", 0.1417, 0.25, 0.3671], ["Br", "2e", 0.4462, 0.25, 0.1737], ["Br", "2e", 0.6681, 0.25, 0.4313], ["Br", "2e", 0.8114, 0.25, 0.9875]], "relaxed_in": "r²SCAN+rVV10", "starting_structure": "a calculated one from the Alexandria database"}, "values": {"magnetic_order": "ferromagnetic", "kind_of_order_is_decided_in_this_method": false, "net_moment_μB_per_formula_unit": 6.0, "magnetisation_T": 0.33, "site_moments_μB": {"Y": 0.11, "Pu": 5.28}, "spin_polarisation_at_fermi_level_percent": 100, "whole_band_gap_of_the_insulating_spin_eV": 3.63, "with_spin_orbit": {"sizes_of_spin_moments_μB": {"Pu": 5.09}, "net_spin_moment_μB_per_formula_unit": 5.86}, "without_it_on_the_same_k_points": {"sizes_of_spin_moments_μB": {"Pu": 5.28}, "net_spin_moment_μB_per_formula_unit": 6.0}, "list_of_orders": [{"order": "spins opposed in none of the Pu–Pu pairs at 4.05 Å, none at 4.75 Å, none at 7.78 Å and all at 9.39 Å", "energy_meV_per_magnetic_atom": -0.1}, {"order": "parallel spins", "energy_meV_per_magnetic_atom": 0}, {"order": "spins opposed in none of the Pu–Pu pairs at 4.05 Å, none at 4.75 Å, all at 7.78 Å and none at 9.39 Å", "energy_meV_per_magnetic_atom": 2.5}, {"order": "spins opposed in none of the Pu–Pu pairs at 4.05 Å, all at 4.75 Å, none at 7.78 Å and all at 9.39 Å", "energy_meV_per_magnetic_atom": 2.5}, {"order": "spins opposed in all of the Pu–Pu pairs at 4.05 Å, half at 4.75 Å, none at 7.78 Å and half at 9.39 Å", "energy_meV_per_magnetic_atom": 44}]}, "ground_state": {"method": "r²SCAN+rVV10", "program": "dft", "energy_above_hull_meV_per_atom": 0}, "notes_on_the_results": {"notes": ["By their coarse meshes of k-points, the list's energies can be several meV off.", "The crystal's strongest bonds, judged by their lengths, formed layers before its relaxation, and now form a three-dimensional network.", "The magnetic order is undecided, since the lowest states are too close to rank with confidence. One of them has opposed spins and no net moment, and the values are for another.", "This is the lowest state found from 16 collinear starts. The list's distances and energies, per Pu, are from rougher runs with fewer k-points, on the structure relaxed from parallel spins. With the full k-points, and relaxed only where that promised a gain, the best other state lies 0.3 meV per Pu higher. The list leaves out further states, from +2.5 up.", "It is a half-metal, with its gap in the minority spin. DFT can miss strong correlation in the 5f bands of plutonium, so the real states at the Fermi level may be quite different."]}}